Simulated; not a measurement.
{"formula": "Nb3Mo2Fe", "space_group": "Cmmm", "property": "electric field gradients and quadrupole couplings", "method": {"name": "r²SCAN", "program": "dft", "known_error": "In our tests on 74 crystals, none a known magnet or with a U, 83 quadrupole couplings lay typically 10% from the measured ones, but small ones can be far off, and in four salts with nearly degenerate d orbitals Fe's Mössbauer splittings were mostly 1.6 to 3 times too large."}, "notes": ["The gradients are those of the magnetic state, whose order, uneven filling of the orbitals or slight distortion can give a site a gradient or an asymmetry that the structure's symmetry forbids. An NQR line leaves out the hyperfine field of that order, which would split it.", "The remaining notes are on the crystal's structure and ground state.", "r²SCAN puts the magnetic metals Cr, Fe and Co too low in energy beside many of their compounds, so one that has been made can seem unstable, most of all where that element is among its competing phases.", "r²SCAN can give a metal moments that are too large, or that the real one lacks, and can choose the wrong order."], "caution": "Some of these results are doubtful; see the notes after them.", "structure": {"cell": {"a": 4.512, "b": 13.553, "c": 6.325}, "sites": [["Nb", "4k", 0, 0, 0.2509], ["Nb", "8n", 0, 0.3326, 0.2525], ["Mo", "2b", 0.5, 0, 0], ["Mo", "2c", 0.5, 0, 0.5], ["Mo", "4i", 0, 0.1674, 0], ["Fe", "4j", 0, 0.1671, 0.5]], "relaxed_in": "r²SCAN", "starting_structure": "a calculated one from the Alexandria database"}, "values": {"sites": null}, "ground_state": {"method": "r²SCAN", "program": "dft", "energy_above_hull_meV_per_atom": 60, "magnetic_order": "ferromagnetic"}, "notes_on_the_results": {"notes": ["The gradients are for atoms at rest. Vzz is the tensor's principal value of largest size, in 10²¹ V/m², and η its asymmetry. C_Q is the size of eQVzz/h, for ⁹³Nb, which has spin 9/2 and Q = −320 mb (Stone, IAEA, INDC(NDS)-0833, 2021). A site's number counts its element's sites in the structure's order. None is given as a value, since a gradient at Nb didn't settle.", "The gradient at Nb1 didn't settle, since its Vzz of about −0.60 changes by 0.15 on a coarser mesh of k-points.", "At Nb2, Vzz = −0.81 along its bonds to Fe and Mo and η = 0.75, so ⁹³Nb has C_Q = 6.28 MHz and its highest NQR line at 0.997 MHz. A coarser mesh of k-points changes it by 16%.", "By Löwdin's projections, Nb2's d orbitals hold 4.31 electrons, and dxy + dx²−y² − (dxz + dyz)/2 − dz² is −0.02, with z along the axis of Vzz. These counts move charge from anions to cations, so they compare only between sites with like neighbours, and to about 0.03 electron. A positive imbalance makes Vzz more positive, but uneven p orbitals, which aren't counted, often outweigh it.", "Vzz at other sites: Mo1 +1.68, Mo2 −6.89, Mo3 +4.65, Fe −0.81.", "At another element's site that isn't called unsure, a coarser mesh of k-points may change the gradient by up to a quarter, or by 0.04 × 10²¹ V/m² where it is small."]}, "run_times": {"this_property": ["r²SCAN single point with electric field gradients, 2 runs (12 atoms, spin-polarised): 50 s (480 k-points) and 74 s (960 k-points) on 16 vCPUs (AMD EPYC).", "r²SCAN single point (12 atoms, 600 k-points, spin-polarised): 76 s on 16 vCPUs (AMD EPYC).", "Together these used 53 vCPU-minutes."]}}